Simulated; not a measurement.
{"formula": "ZnIn5", "space_group": "P-6m2", "property": "relaxed structure and formation energy", "method": {"name": "r²SCAN", "program": "dft", "known_error": "On alloys and other crystals with few anions or none in our tests, it missed measured formation enthalpies by 0.05 eV per atom and volumes by 1.5% on average. Its competing phases and elements may have used any of our builds. Put on one zero, their energies agreed within 0.13 meV per atom in nine of ten, but about one magnetic run in fifty ended in another state."}, "notes": ["A learned potential took the relaxation's first steps, and DFT finished it. No distortion of lower symmetry was looked for, except any that an order of spins or orbitals brings, so the crystal may be unstable against one.", "The hull is built from a list of measured and predicted phases of these elements, in the same method. Most of those were relaxed by a learned potential and then loosely by DFT, which in a few left the potential's cell as it was.", "The states at the Fermi level are averaged over about 0.1 eV.", "A label such as In1 counts that element's sites, in the structure's order.", "The formation energy is relative to hcp Zn and tetragonal In.", "Our list of phases has no other structure of this formula, so none was compared."], "values": {"formation_energy_eV_per_atom": 0.068, "energy_above_hull_meV_per_atom": 85, "cohesive_energy_eV_per_atom": 2.18, "band_gap_eV": 0.0, "states_at_fermi_level_per_eV_per_atom": 0.43, "unenhanced_sommerfeld_coefficient_mJ_per_K2_per_mol_of_atoms": 1.0, "density_g_per_cm3": 7.19, "volume_Å3_per_atom": 24.63, "magnetic_order": "none", "dimensions_of_bonding": 3, "is_polar": false, "nearest_neighbours_Å": {"Zn–In": 2.93, "In–In": 3.31}, "neighbours": {"Zn": "6 In at 2.93 Å and 6 Zn at 3.31 Å [anticuboctahedron]", "In1": "12 In (6 at 3.31 and 6 at 3.39 Å) [anticuboctahedron]", "In2": "12 In (6 at 3.31, 3 at 3.35 and 3 at 3.39 Å) [anticuboctahedron]", "In3": "3 Zn at 2.93 Å and 9 In (6 at 3.31 and 3 at 3.35 Å) [anticuboctahedron]"}, "lowest_mixture_of_other_formulas": [{"formula": "In", "space_group": "Cmce", "share_of_atoms": 0.833, "formation_energy_eV_per_atom": -0.019, "lies_below_the_elements_reference": true, "structure_is_by_analogy": true}, {"formula": "Zn", "share_of_atoms": 0.167}], "energy_above_that_mixture_meV_per_atom": 85}, "structure": {"cell": {"a": 3.315, "c": 15.527}, "sites": [["Zn", "1a", 0, 0, 0], ["In", "1d", "1/3", "2/3", 0.5], ["In", "2g", 0, 0, 0.32], ["In", "2h", "1/3", "2/3", 0.1428]], "relaxed_in": "r²SCAN", "before_relaxation": {"source": "a calculated one from the Alexandria database", "space_group": "P-6m2", "cell": {"a": 3.34, "c": 15.817}, "sites": [["Zn", "1a", 0, 0, 0], ["In", "1d", "1/3", "2/3", 0.5], ["In", "2g", 0, 0, 0.3221], ["In", "2h", "1/3", "2/3", 0.1454]]}}, "notes_on_the_results": {"notes": ["No moments survive from a start with parallel spins."]}, "run_times": {"relaxation_and_ground_state": ["The learned potential PET-MAD, first guess at the structure, which DFT may not use (6 atoms): 9 s on 4 vCPUs (AMD EPYC).", "r²SCAN single point, 3 runs (6 atoms): from 8 s (98 k-points, spin-polarised) to 10 s (363 k-points, light settings) on 4 vCPUs (Intel Xeon), summing to 28 s.", "r²SCAN relaxation (6 atoms, 363 k-points, 10 steps): 23 s on 4 vCPUs (Intel Xeon).", "r²SCAN relaxation (6 atoms, 900 k-points, 10 steps): 23 s on 16 vCPUs (Intel Xeon).", "r²SCAN single point with band energies (6 atoms, 432 k-points, bands at 150 k-points): 26 s on 4 vCPUs (Intel Xeon).", "Together these used 12 vCPU-minutes."]}}